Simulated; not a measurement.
{"title": "The residual resistivity of TaC (rock salt) with Al on sites of Ta, 2.9 for each 100 of all its sites, which is 6% of its Ta sites", "composition, at.%": {"Ta": 47.1, "C": 50.0, "Al": 2.9}, "the perfect crystal": "TaC (rock salt), Fm-3m (225)", "series": ["The residual resistivity of TaC (rock salt) with Al on sites of Ta", "The residual resistivity of TaC (rock salt) with defects, about 3 for each 100 of all the crystal's sites", "The residual resistivity of carbides with Al on sites of the other element, about 3 for each 100 of all the crystal's sites"], "method": "The Kubo–Greenwood formula, summed by our own script on the levels and velocities of plane-wave PAW DFT in VASP 6.6.1, in r²SCAN, PBEsol and LDA, all on structures that PBEsol relaxed at 520 eV on 2×2×2 k-points. Each method has one self-consistent run on each cell, on 8 other inequivalent k-points, at 400 eV, with a Gaussian smearing of 0.1 eV and the PBE PAW datasets C, Al and Ta. The runs have no spin, and no moments were tried. A periodic cell conducts perfectly by itself, so each one's conductivity, as a mean over directions, was summed with an added scattering rate η of 0.1 to 0.5 eV (a Lorentzian's half width), and fitted to 1/(ρ + aη) + cη. The result is the cells' mean ρ, and the extrapolation is our own. The atoms are at rest, so it leaves out phonons, as well as grain boundaries, surfaces, spin–orbit coupling and localisation beyond the cell.", "structures found by": "Three supercells of different shapes each had 104 Ta and 104 C sites. In each, 6 random Ta atoms were replaced by Al. Each cell was shaken and relaxed on the learned potential PET-MAD, and PBEsol then relaxed its atoms and its cell. The disorder is frozen in, and wasn't annealed. We didn't calculate whether the crystal would hold so much, or would hold it in this form, so a real film may instead have other defects, clusters or a second phase.", "our tests": "We compared about 680 of our results with about 3 defects for each 100 sites, in PBEsol, with the dilute limit by another method and program, which they needn't match exactly. In hosts with ample carriers, about 530 defects with no spin gave a median of 0.99 times that limit, with four fifths between 0.78 and 1.22 times, and all between 0.3 and 2.5. Another 70 weak scatterers, whose limit is under 5 µΩ·cm, gave 0.8 to 2.3 times, and 34 that were run with spin 0.2 to 1.9. In semimetals and other hosts with few carriers, 46 gave 0.1 to 3.3 times. That leaves out the cases that we call unresolved and ten whose guests lay in another place, and no larger amount was compared. The functionals share these errors, so their spread is no bound on them.", "lab check": "This method narrowly passed its lab check on crystals. r²SCAN (or PBEsol, for three with moments) was off by a factor of 1.32 on average, where our limit for passing is 1.35, against the measured residual resistivities of 21 crystals with 2 to 26% of vacancies or solutes. It gave 0.6 to 1.3 times the measured value, but 3.5 times for one nitride whose perfect crystal is unstable. It put in the right order all ten pairs that differ only in amount, and whose measured values differ by over 20%. None had interstitials or exchanged atoms, and none was of NiAl, TiN, Ru, Mo, Rh or Ir.", "doubts": ["Some of these results are doubtful; see the notes after them."], "results": {"r²SCAN": {"the residual resistivity, in µΩ·cm": 12.0, "the same from each cell alone, µΩ·cm": [9.1, 16.3, 10.5], "the same from η of 0.2 to 0.6 eV, µΩ·cm": 13.9, "the same for the perfect crystal, which should give zero, µΩ·cm": 0.1, "states at the Fermi level, per eV and atom": 0.26, "the perfect crystal's states there": 0.31}, "PBEsol": {"the residual resistivity, in µΩ·cm": 12.2, "the same from each cell alone, µΩ·cm": [9.4, 16.8, 10.5], "the same from η of 0.2 to 0.6 eV, µΩ·cm": 14.0, "the same for the perfect crystal, which should give zero, µΩ·cm": 0.1, "states at the Fermi level, per eV and atom": 0.28, "the perfect crystal's states there": 0.32}, "LDA": {"the residual resistivity, in µΩ·cm": 12.5, "the same from each cell alone, µΩ·cm": [9.4, 17.3, 10.6], "the same from η of 0.2 to 0.6 eV, µΩ·cm": 14.3, "the same for the perfect crystal, which should give zero, µΩ·cm": 0.1, "states at the Fermi level, per eV and atom": 0.28, "the perfect crystal's states there": 0.32}}, "the methods' range, as % of their mean": 4, "the resistivity over the number of defects for each 100 of all the sites, µΩ·cm": {"r²SCAN": 4.2, "PBEsol": 4.2, "LDA": 4.3}, "each element's rough share of the states at the Fermi level within the atoms' spheres, in r²SCAN, %": {"Ta": 83, "C": 17, "Al": 0}, "the relaxed cells, in PBEsol": {"density, g/cm³": 14.1, "the perfect crystal's density, g/cm³": 14.6, "swelling over the perfect crystal with as many sites, % by volume (unsure by 0.5 points or more)": -0.7, "the largest principal strain of any cell against the perfect crystal, at equal volumes, % (unsure by up to 2 points)": 0.1, "rms move of the atoms from their sites, Å": 0.02, "shortest and typical distance from an atom of the first element to the nearest of the second, Å": {"Al–Al": [3.05, 4.68], "Al–Ta": [3.08, 3.11], "Al–C": [2.14, 2.16], "Ta–Ta": [3.1, 3.12], "Ta–C": [2.19, 2.21], "C–C": [3.03, 3.12]}}, "the first cell": {"vectors, Å": [[6.651, -8.868, 6.649], [-11.073, -6.639, 0.003], [4.437, -6.646, -11.078]], "atoms, Å": [["C", -2.2, -17.72, -4.47], ["C", -2.22, -8.86, -8.86], ["C", 6.66, -15.51, -2.16], ["C", 8.88, -13.3, -2.22], ["C", 0.01, -17.68, -2.22], ["C", 2.21, -11.07, -6.64], ["C", 4.44, -8.86, -6.64], ["C", -4.41, -13.29, -6.69], ["C", 0.01, -15.51, -4.39], ["C", 2.22, -13.29, -4.42], ["C", 4.44, -11.08, -4.43], ["C", -4.42, -15.5, -4.42], ["C", 2.17, -15.51, -2.21], ["C", 4.43, -13.3, -2.21], ["C", 6.66, -11.07, -2.21], ["C", -2.15, -15.51, -2.21], ["C", -4.42, -8.85, -6.65], ["C", 4.49, -15.51, 0.0], ["C", 6.66, -13.34, 0.0], ["C", -2.21, -17.73, 0.01], ["C", -2.2, -11.07, -6.64], ["C", 0.01, -8.81, -6.65], ["C", 2.18, -6.65, -6.65], ["C", -6.64, -11.08, -6.64], ["C", -2.21, -13.29, -4.43], ["C", 0.01, -11.08, -4.43], ["C", 2.22, -8.86, -4.38], ["C", 4.44, -6.65, -4.44], ["C", -4.42, -11.08, -4.43], ["C", 0.01, -13.34, -2.21], ["C", 2.22, -11.03, -2.21], ["C", 4.38, -8.87, -2.21], ["C", -4.42, -13.3, -2.21], ["C", 0.01, -15.51, -0.04], ["C", 2.22, -13.3, 0.0], ["C", 4.44, -11.08, 0.0], ["C", -4.42, -15.5, 0.0], ["C", -4.43, -6.64, -4.44], ["C", 4.44, -13.3, 2.22], ["C", 6.65, -11.08, 2.22], ["C", -2.2, -15.51, 2.22], ["C", -2.21, -8.86, -4.43], ["C", 0.0, -6.64, -4.48], ["C", 2.22, -4.43, -4.43], ["C", -6.64, -8.85, -4.43], ["C", -2.2, -11.07, -2.21], ["C", 0.06, -8.85, -2.22], ["C", 2.22, -6.69, -2.22], ["C", -6.64, -11.07, -2.22], ["C", -2.21, -13.29, 0.0], ["C", 0.01, -11.08, 0.0], ["C", 2.22, -8.86, -0.04], ["C", 4.44, -6.65, 0.0], ["C", -4.43, -11.08, 0.01], ["C", 0.01, -13.3, 2.22], ["C", 2.22, -11.07, 2.22], ["C", 4.44, -8.86, 2.22], ["C", -4.42, -13.29, 2.26], ["C", -6.65, -6.64, -2.2], ["C", 2.23, -13.3, 4.43], ["C", 4.44, -11.08, 4.44], ["C", -4.42, -15.46, 4.44], ["C", -4.43, -8.86, -2.21], ["C", -2.21, -6.65, -2.22], ["C", 0.0, -4.44, -2.22], ["C", -8.86, -8.84, -2.21], ["C", -2.21, -8.86, 0.0], ["C", 0.01, -6.65, 0.0], ["C", 2.22, -4.43, 0.0], ["C", -6.64, -8.86, 0.01], ["C", -2.21, -11.08, 2.23], ["C", 0.01, -8.86, 2.22], ["C", 2.22, -6.65, 2.22], ["C", -6.64, -11.07, 2.26], ["C", -2.26, -13.3, 4.44], ["C", 0.0, -11.08, 4.43], ["C", 2.23, -8.86, 4.43], ["C", 4.47, -6.61, 4.44], ["C", -0.02, -17.75, -6.64], ["C", -6.65, -4.43, 0.0], ["C", 6.66, -17.72, -4.42], ["C", 8.87, -15.51, -4.43], ["C", 0.01, -19.94, -4.46], ["C", -4.43, -6.64, 0.01], ["C", -2.21, -4.43, 0.0], ["C", 0.0, -2.21, 0.0], ["C", -8.86, -6.64, 0.05], ["C", -4.43, -8.86, 2.22], ["C", -2.21, -6.65, 2.22], ["C", 0.01, -4.43, 2.22], ["C", -4.42, -15.46, -8.86], ["C", 2.22, -15.51, -6.64], ["C", 4.44, -13.29, -6.64], ["C", 6.71, -11.08, -6.65], ["C", -2.2, -15.56, -6.64], ["C", 2.23, -17.73, -4.43], ["C", 4.44, -15.51, -4.42], ["C", 6.66, -13.3, -4.43], ["C", -2.25, -13.29, -8.85], ["C", 0.01, -11.08, -8.85], ["C", 2.23, -8.85, -8.86], ["C", 4.48, -6.65, -8.86], ["C", -4.43, -11.12, -8.86], ["C", 0.0, -13.3, -6.64], ["Al", -2.17, -17.75, -6.64], ["Al", -4.42, -13.29, -8.86], ["Al", 0.0, -15.51, -2.22], ["Al", 0.01, -6.64, -6.64], ["Al", 2.22, -8.86, -2.22], ["Al", -4.45, -13.26, 4.44], ["Ta", 6.65, -13.28, -6.64], ["Ta", 2.22, -19.94, -4.43], ["Ta", 4.44, -17.72, -4.43], ["Ta", 6.66, -15.51, -4.43], ["Ta", 8.87, -13.3, -4.44], ["Ta", 0.02, -13.29, -8.85], ["Ta", 2.23, -11.08, -8.85], ["Ta", 4.45, -8.85, -8.86], ["Ta", 0.0, -15.5, -6.65], ["Ta", 2.22, -13.29, -6.64], ["Ta", 4.42, -11.07, -6.65], ["Ta", 0.01, -17.72, -4.43], ["Ta", 2.22, -15.51, -4.42], ["Ta", 4.44, -13.3, -4.43], ["Ta", 6.66, -11.08, -4.44], ["Ta", 0.02, -19.96, -2.2], ["Ta", 2.21, -17.71, -2.22], ["Ta", 4.46, -15.51, -2.21], ["Ta", 6.66, -13.28, -2.21], ["Ta", -2.23, -11.07, -8.86], ["Ta", 0.0, -8.86, -8.85], ["Ta", 2.21, -6.63, -8.86], ["Ta", -4.41, -15.51, -6.64], ["Ta", -2.22, -13.28, -6.65], ["Ta", 0.01, -11.1, -6.64], ["Ta", 2.22, -8.85, -6.65], ["Ta", 4.46, -6.66, -6.66], ["Ta", -2.2, -15.51, -4.43], ["Ta", 0.0, -13.3, -4.43], ["Ta", 2.22, -11.07, -4.42], ["Ta", 4.44, -8.87, -4.42], ["Ta", -2.19, -17.72, -2.2], ["Ta", 2.21, -13.31, -2.21], ["Ta", 4.44, -11.07, -2.22], ["Ta", 0.01, -17.72, -0.01], ["Ta", 2.21, -15.51, 0.0], ["Ta", 4.44, -13.31, 0.0], ["Ta", 6.65, -11.06, 0.0], ["Ta", -4.42, -11.08, -6.66], ["Ta", -2.19, -8.85, -6.64], ["Ta", 2.21, -4.45, -6.65], ["Ta", -4.42, -13.29, -4.42], ["Ta", -2.21, -11.08, -4.43], ["Ta", 0.01, -8.86, -4.43], ["Ta", 2.22, -6.65, -4.43], ["Ta", -4.42, -15.51, -2.21], ["Ta", -2.2, -13.3, -2.22], ["Ta", 0.01, -11.05, -2.22], ["Ta", 4.43, -6.66, -2.22], ["Ta", -2.2, -15.51, -0.01], ["Ta", 0.01, -13.3, 0.0], ["Ta", 2.23, -11.08, -0.01], ["Ta", 4.43, -8.86, 0.0], ["Ta", -2.2, -17.73, 2.22], ["Ta", 0.01, -15.51, 2.23], ["Ta", 2.22, -13.29, 2.21], ["Ta", 4.43, -11.07, 2.22], ["Ta", -6.64, -11.07, -4.44], ["Ta", -4.42, -8.87, -4.44], ["Ta", -2.21, -6.65, -4.44], ["Ta", 0.01, -4.43, -4.44], ["Ta", -4.41, -11.09, -2.21], ["Ta", -2.22, -8.86, -2.21], ["Ta", 0.01, -6.65, -2.21], ["Ta", 2.21, -4.41, -2.2], ["Ta", -4.42, -13.29, -0.01], ["Ta", -2.22, -11.07, 0.01], ["Ta", 0.02, -8.87, -0.01], ["Ta", 2.23, -6.65, 0.0], ["Ta", -4.42, -15.5, 2.22], ["Ta", -2.22, -13.29, 2.23], ["Ta", 0.01, -11.09, 2.22], ["Ta", 2.22, -8.86, 2.23], ["Ta", 4.44, -6.64, 2.24], ["Ta", -2.22, -15.5, 4.43], ["Ta", 0.02, -13.3, 4.43], ["Ta", 2.22, -11.08, 4.43], ["Ta", 4.46, -8.87, 4.44], ["Ta", -6.65, -8.85, -2.21], ["Ta", -4.43, -6.64, -2.22], ["Ta", -2.2, -4.43, -2.22], ["Ta", 0.01, -2.23, -2.22], ["Ta", -6.64, -11.08, -0.01], ["Ta", -4.43, -8.87, 0.01], ["Ta", -2.21, -6.65, 0.0], ["Ta", 0.01, -4.43, 0.01], ["Ta", -4.44, -11.07, 2.23], ["Ta", -2.21, -8.86, 2.21], ["Ta", 0.01, -6.64, 2.22], ["Ta", 2.23, -4.45, 2.22], ["Ta", -2.21, -11.1, 4.44], ["Ta", 0.0, -8.87, 4.45], ["Ta", -8.85, -8.85, 0.0], ["Ta", -6.65, -6.65, 0.02], ["Ta", -4.43, -4.42, 0.01], ["Ta", -2.21, -2.21, 0.0], ["Ta", 0.01, -22.14, -4.42], ["Ta", -6.65, -8.86, 2.24]]}, "notes_on_the_results": {"doubts": ["In r²SCAN, PBEsol and LDA the cells differ so much that the value is over 15% unsure."]}, "run_times": ["relaxations with the learned potential PET-MAD, and not DFT, 4 runs (208 atoms): 35 to 41 s each on 4 vCPUs (AMD EPYC).", "PBEsol relaxation, in VASP, 4 runs (208 atoms): 468 to 1,478 s each on 32 vCPUs (AMD EPYC).", "r²SCAN single point with optical matrix elements, in VASP, 6 runs (208 atoms): 1,004 to 1,966 s each on 32 vCPUs (AMD EPYC, Intel Xeon).", "PBEsol single point with optical matrix elements, in VASP, 6 runs (208 atoms): 719 to 1,044 s each on 32 vCPUs (AMD EPYC, Intel Xeon).", "LDA single point with optical matrix elements, in VASP, 6 runs (208 atoms): 655 to 1,071 s each on 32 vCPUs (AMD EPYC, Intel Xeon)."]}